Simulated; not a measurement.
{"formula": "Re2C", "space_group": "P6_3/mmc", "property": "orbital make-up of the electronic states", "method": {"name": "r²SCAN, with Löwdin's projections of the states", "program": "our DFT code", "known_error": "In our tests on 61 crystals, our DFT code and VASP agreed within 0.05 eV on a centre and 1 point on a share nine times in ten, but another choice of orbitals often changes a share by 10 to 60% of itself, and typically moves a centre by 0.1 eV, or by 0.3 for an early metal's d and 0.7 for a metal's p."}, "notes": ["Our DFT code projects the states on free atoms' orbitals, made orthogonal by Löwdin's method, and our own script averages over energy, so counts and shares are approximate.", "A shell's centre is the mean energy of the middle 80% of its filled states, over all its element's atoms, and its marks are the means around their 10% and 90% points. Its count includes its share of the bonds, so a formally empty shell has one too.", "Energies are from the Fermi level, and states are counted down to −12 eV, or −17 for C 2p. A shell may have gaps between its marks, so its centre is a mean and needn't be a level. Weight in a distant band can pull a mark far out, and the centre too.", "Densities of states are of both spins, and are converged to about 5%, except beside narrow peaks and in dips. Those at the Fermi level are averaged over about 0.1 eV, so beside a steep edge they take in its tail.", "The rest of the states lies in shells that aren't named, such as most elements' outer s, or in no orbital, as between the atoms. Most metals' empty p shells aren't projected on, so their neighbours' counts and shares take in part of that weight.", "These states are calculated without spin–orbit coupling, which would split Re 5d."], "values": {"filled_shells": {"Re 5d": {"electrons_per_atom": 5.5, "centre_eV": -3.73, "lower_mark_eV": -7.0, "upper_mark_eV": -1.1}, "C 2p": {"electrons_per_atom": 3.3, "centre_eV": -5.46, "lower_mark_eV": -8.1, "upper_mark_eV": -2.1}}, "states_at_the_fermi_level_per_eV_per_atom": 0.24, "mean_states_per_eV_per_atom_in_ranges_from_the_fermi_level": {"−1.5 to 0 eV": 0.48, "−0.3 to 0 eV": 0.25, "0 to 0.3 eV": 0.24, "0 to 1.5 eV": 0.32}, "shares_at_the_fermi_level_percent": {"Re 5d": 86, "C 2p": 11, "the rest": 3}, "states_at_the_fermi_level_per_eV_per_atom_of_its_element": {"Re 5d": 0.31, "C 2p": 0.081}}, "structure": {"cell": {"a": 2.846, "c": 9.848}, "sites": [["Re", "4f", "1/3", "2/3", 0.6083], ["C", "2c", "1/3", "2/3", 0.25]], "relaxed_in": "r²SCAN", "starting_structure": "a calculated one from the Materials Project"}, "ground_state": {"method": "r²SCAN", "program": "our DFT code", "energy_above_hull_meV_per_atom": 0, "magnetic_order": "none"}, "notes_on_the_results": {"notes": ["Within 1.5 eV of the Fermi level the density of states, per eV and atom and averaged over about 0.1 eV, is highest (0.91) at −1.25 eV. It stays above half of that from −1.83 to −0.88 eV, which reaches beyond those 1.5 eV. Within 1.5 eV of the Fermi level it is lowest (0.23) at +0.35 eV."]}, "run_times": {"this_property": ["Our DFT code, r²SCAN single point with density of states (6 atoms, 784 k-points, 4,732-point k-mesh for the density of states): 17 s on 4 vCPUs (AMD EPYC)."]}}